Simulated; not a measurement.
{"material": "amorphous SiO₂/largely crystalline HfO₂ with an oxide layer of 50% Ge and 50% Y", "family": "dipole layers between amorphous silica and largely crystalline hafnia", "design": {"dopant": "Y", "codopant": "Ge", "share": 50}, "added_cations_1e14_per_cm2": {"Ge": 3.63, "Y": 3.63}, "method": "Learned potentials made this structure. NEP89 quenched the two films, and PET-MAD relaxed them, and then, with every mass set to 25 u, melted the middle of the stack at 5000 K, held it at 3200 K for 4.5 ps, cooled it to 1400 K in 9 ps and then to 100 K, and relaxed it. r²SCAN at 500 eV (PAW, Γ point, dipole correction) then relaxed it for up to 12 steps, towards 0.12 eV/Å. Atoms tagged 0 stayed where the potentials put them, and those tagged 2 moved as one body. The undoped stacks' and crystalline oxides' values were calculated beforehand in the DFT code, with the same PAW files. A threshold shift is the vacuum step of a blank, which is the same stack with a layer of HfO₂, less this stack's.", "check_against_measurements": "This method missed its check: for six elements, differences between mean shifts were 0.32 V off, where 0.25 was allowed and predicting no change gives 0.44. That supports a large change's direction, and not its size. The other quantities are unchecked. No measured shift was compared for Ge. Measured with Y alone, in other stacks: −0.14 V for 0.1 nm of its oxide, and −0.22 V for 0.7 nm (Zheng et al., IEEE Transactions on Electron Devices, 2022).", "limits": "There is no silicon channel, gate metal or fixed charge, and the layer was put at the interface by hand. The potentials have no explicit long-range electrostatics. PET-MAD's energies favour large dipoles more than r²SCAN's do, so it probably exaggerates differences between layers. The slab's free faces can set its gap. The melt's height is fixed by an assumed volume for each oxide, which the added thickness mostly repeats.", "note": "This is one small glass. Its step scatters from glass to glass by 0.6 to 1.2 V, depending on the layer, so only the mean of many is a prediction. A state's shares are as the DFT code divides it among the atoms, and another division would give other shares.", "zero_of_the_shifts": "The blank only adds HfO₂ to HfO₂, which should shift nothing, yet its vacuum step lies 0.26 ± 0.05 V from that of the stack with no layer, for an unknown cause. So the zero of these shifts is unsure by about that much, and those from the blank were mostly more negative than the measured ones. This layer's mean shift is negative from the blank and positive from the stack with no layer, so the calculation doesn't show which way it moves a threshold.", "threshold_shift_of_all_cells_V": {"mean": -0.162, "standard_error": 0.073, "cells": 127, "mean_from_the_stack_with_no_layer": 0.098}, "r2SCAN": {"vacuum_step_hafnia_less_silica_eV": -0.002, "slab_gap_eV": 3.515, "highest_filled_state_shares": {"O": 0.95, "Si": 0.0, "Hf": 0.05, "Y": 0.0, "Ge": 0.0}, "lowest_empty_state_shares": {"O": 0.61, "Si": 0.03, "Hf": 0.14, "Y": 0.06, "Ge": 0.17}, "threshold_shift_V": -1.926, "largest_force_left_eV_per_angstrom": 0.115, "dopants": {"Ge": {"effective_coordination_number": 4.15, "oxygen_bond_angstrom": 1.771, "share_of_its_oxygens_on_Si": 0.2, "share_of_its_oxygens_on_Hf": 0.73}, "Y": {"effective_coordination_number": 5.47, "oxygen_bond_angstrom": 2.285, "share_of_its_oxygens_on_Si": 0.33, "share_of_its_oxygens_on_Hf": 0.62}}, "Si_O_Si_bridges": 44, "oxygens_on_one_Si": 9, "O_O_bonds": 0}, "structure_from_the_learned_potentials": {"cell_angstrom": [10.5, 10.5, 29.0], "elements": "O O O O Si O O Si Si Si O O Si O O O O Si Si O O O O O Si Si O Si O O O O O Si Si Si O Si Si Si Si O O O O O O Si O O O O O O O O O O Si Si Si O O Si O O Si O O O Si O O O O O Hf O O Hf O O O O Hf O O O O O O O Hf O Hf O Hf O O Hf O O Hf Hf Hf Hf O Hf Hf O O Hf O O Hf O O O O O O Hf Hf O Hf O O O O O Hf Hf Hf O O Hf O Hf O O Hf O O O O O O Y O O O O O O Y O Ge Ge O Y O Ge O O Ge Y", "tags": "1011010000011000100100010110010101111111100011011001010111101110100100012111122221221221111122111222111211122112121221212111211212122222122112221111111111111111111111", "positions_angstrom": [[0.315, 6.901, 13.105], [8.428, 9.501, 7.348], [1.046, 2.661, 9.696], [9.35, 8.507, 14.386], [6.46, 1.243, 5.871], [8.453, 8.579, 12.222], [7.334, 5.438, 5.588], [0.918, 10.482, 6.385], [5.293, 10.36, 8.116], [8.407, 6.592, 6.046], [3.147, 2.494, 5.954], [8.983, 6.384, 11.602], [7.113, 8.282, 11.222], [2.041, 4.934, 5.924], [6.105, 4.55, 7.838], [6.341, 0.931, 7.464], [5.199, 0.071, 9.696], [0.314, 2.493, 8.198], [7.405, 8.448, 8.043], [1.654, 9.964, 10.028], [0.814, 1.424, 7.108], [8.409, 8.034, 5.216], [5.873, 8.886, 7.654], [5.02, 5.009, 10.266], [0.693, 5.272, 6.792], [5.795, 1.45, 10.314], [3.064, 0.45, 12.028], [3.574, 0.929, 5.999], [9.287, 2.164, 8.591], [5.156, 2.639, 9.468], [3.861, 0.274, 7.475], [0.524, 3.395, 15.694], [2.281, 0.068, 5.487], [0.438, 9.416, 9.134], [1.722, 6.944, 12.196], [9.06, 5.013, 10.828], [5.551, 6.293, 14.661], [0.505, 6.426, 9.46], [8.957, 1.195, 9.853], [9.161, 7.214, 13.026], [1.98, 9.899, 11.628], [7.872, 6.982, 7.538], [10.147, 10.115, 5.437], [5.003, 0.852, 5.201], [6.02, 9.29, 11.853], [10.48, 7.937, 9.56], [0.218, 3.897, 7.457], [6.281, 5.237, 11.307], [10.101, 4.068, 11.675], [9.927, 5.966, 6.021], [1.153, 6.205, 8.02], [6.423, 6.844, 11.394], [7.592, 0.254, 5.211], [2.397, 8.361, 11.953], [3.555, 4.084, 7.965], [7.404, 1.254, 10.205], [2.658, 6.032, 13.118], [7.56, 4.465, 10.602], [0.47, 2.717, 11.246], [6.264, 4.364, 6.206], [6.85, 5.399, 14.293], [9.62, 10.285, 9.492], [9.783, 5.357, 9.442], [4.898, 4.13, 8.878], [8.202, 6.298, 13.958], [6.743, 2.852, 5.756], [3.355, 4.049, 6.339], [1.502, 2.715, 12.484], [0.94, 9.397, 7.589], [4.732, 4.597, 5.651], [8.635, 9.6, 5.738], [7.478, 8.518, 9.671], [4.6, 9.523, 21.984], [0.468, 8.71, 16.679], [9.736, 0.731, 15.105], [9.129, 4.431, 20.232], [5.997, 2.447, 17.916], [7.368, 0.776, 23.743], [2.071, 9.521, 21.777], [0.828, 2.523, 23.366], [7.368, 7.779, 23.755], [10.078, 7.838, 20.027], [7.368, 4.272, 23.749], [4.925, 4.277, 23.792], [3.645, 6.019, 14.992], [4.925, 7.771, 23.794], [4.604, 2.525, 21.978], [6.243, 6.777, 18.433], [5.932, 9.733, 18.784], [9.875, 5.379, 17.959], [0.859, 3.731, 19.36], [4.019, 7.712, 19.919], [6.073, 2.524, 23.372], [9.847, 9.522, 21.986], [1.114, 4.563, 17.25], [8.356, 9.754, 16.867], [2.671, 2.492, 19.465], [4.926, 0.776, 23.794], [7.32, 6.032, 21.794], [6.072, 9.523, 23.375], [3.456, 9.472, 17.269], [1.888, 8.913, 18.977], [6.618, 8.51, 17.452], [0.823, 6.024, 23.368], [9.614, 2.493, 19.456], [0.506, 9.734, 20.087], [6.894, 1.544, 16.323], [3.485, 7.773, 22.263], [6.068, 6.024, 23.375], [5.526, 4.334, 17.985], [3.212, 4.017, 14.55], [8.732, 7.775, 22.277], [9.362, 0.635, 20.202], [7.318, 9.525, 21.79], [4.406, 5.9, 18.947], [4.602, 6.025, 21.975], [10.181, 4.277, 23.796], [7.73, 2.892, 18.721], [2.122, 7.777, 23.741], [3.207, 0.645, 20.296], [9.848, 6.027, 21.982], [0.109, 5.846, 19.854], [4.005, 9.661, 19.236], [4.374, 1.595, 18.501], [3.488, 4.275, 22.26], [4.879, 0.227, 14.15], [2.404, 3.003, 17.494], [2.075, 2.526, 21.777], [8.246, 7.268, 16.772], [2.122, 4.27, 23.734], [2.172, 7.756, 17.234], [3.49, 0.774, 22.26], [8.736, 4.276, 22.275], [10.182, 0.775, 23.795], [9.851, 2.527, 21.982], [0.827, 9.521, 23.367], [1.053, 1.089, 18.989], [8.739, 0.775, 22.272], [2.122, 0.771, 23.731], [1.786, 6.178, 18.594], [9.409, 10.299, 13.362], [2.072, 6.03, 21.782], [10.179, 7.772, 23.799], [7.324, 2.529, 21.788], [9.746, 1.606, 11.257], [1.586, 5.966, 15.841], [2.77, 0.547, 15.257], [7.652, 5.191, 17.623], [0.598, 10.109, 12.47], [9.638, 1.787, 17.469], [3.836, 6.408, 17.091], [6.333, 4.684, 12.848], [3.602, 4.285, 20.029], [5.602, 8.986, 15.897], [1.23, 1.341, 16.656], [7.284, 4.524, 15.561], [9.376, 8.412, 16.166], [6.036, 0.184, 12.876], [5.455, 1.597, 11.912], [3.411, 1.894, 13.53], [7.636, 0.62, 13.3], [3.982, 9.651, 15.484], [1.459, 6.19, 10.76], [3.077, 8.118, 15.164], [8.518, 1.006, 16.4], [1.098, 4.487, 13.952]]}, "structure_after_r2SCAN": {"cell_angstrom": [10.5, 10.5, 29.0], "elements": "O O O O Si O O Si Si Si O O Si O O O O Si Si O O O O O Si Si O Si O O O O O Si Si Si O Si Si Si Si O O O O O O Si O O O O O O O O O O Si Si Si O O Si O O Si O O O Si O O O O O Hf O O Hf O O O O Hf O O O O O O O Hf O Hf O Hf O O Hf O O Hf Hf Hf Hf O Hf Hf O O Hf O O Hf O O O O O O Hf Hf O Hf O O O O O Hf Hf Hf O O Hf O Hf O O Hf O O O O O O Y O O O O O O Y O Ge Ge O Y O Ge O O Ge Y", "tags": "1011010000011000100100010110010101111111100011011001010111101110100100012111122221221221111122111222111211122112121221212111211212122222122112221111111111111111111111", "positions_angstrom": [[0.306, 6.882, 13.023], [8.428, 9.501, 7.348], [1.046, 2.627, 9.681], [9.322, 8.455, 14.263], [6.46, 1.243, 5.871], [8.434, 8.546, 12.132], [7.334, 5.438, 5.588], [0.918, 10.482, 6.385], [5.293, 10.36, 8.116], [8.407, 6.592, 6.046], [3.147, 2.494, 5.954], [8.965, 6.353, 11.541], [7.066, 8.265, 11.195], [2.041, 4.934, 5.924], [6.105, 4.55, 7.838], [6.341, 0.931, 7.464], [5.181, 0.069, 9.69], [0.314, 2.493, 8.198], [7.405, 8.448, 8.043], [1.672, 9.948, 9.983], [0.814, 1.424, 7.108], [8.409, 8.034, 5.216], [5.873, 8.886, 7.654], [4.973, 4.997, 10.261], [0.693, 5.272, 6.792], [5.785, 1.443, 10.307], [3.094, 0.413, 11.961], [3.574, 0.929, 5.999], [9.287, 2.164, 8.591], [5.173, 2.636, 9.444], [3.861, 0.274, 7.475], [0.466, 3.263, 15.496], [2.281, 0.068, 5.487], [0.436, 9.404, 9.128], [1.723, 6.914, 12.141], [9.024, 4.99, 10.759], [5.551, 6.174, 14.626], [0.472, 6.418, 9.443], [8.939, 1.172, 9.827], [9.146, 7.184, 12.965], [2.014, 9.855, 11.577], [7.872, 6.982, 7.538], [10.147, 10.115, 5.437], [5.003, 0.852, 5.201], [5.973, 9.257, 11.84], [10.455, 7.931, 9.545], [0.218, 3.897, 7.457], [6.26, 5.217, 11.265], [10.052, 4.021, 11.588], [9.927, 5.966, 6.021], [1.153, 6.205, 8.02], [6.389, 6.822, 11.342], [7.592, 0.254, 5.211], [2.427, 8.311, 11.865], [3.555, 4.084, 7.965], [7.39, 1.219, 10.171], [2.651, 5.957, 13.016], [7.521, 4.463, 10.516], [0.436, 2.674, 11.212], [6.264, 4.364, 6.206], [6.862, 5.318, 14.227], [9.617, 10.273, 9.469], [9.746, 5.356, 9.379], [4.898, 4.13, 8.878], [8.173, 6.263, 13.877], [6.743, 2.852, 5.756], [3.355, 4.049, 6.339], [1.464, 2.663, 12.433], [0.94, 9.397, 7.589], [4.732, 4.597, 5.651], [8.635, 9.6, 5.738], [7.458, 8.527, 9.657], [4.473, 9.32, 21.747], [0.376, 8.636, 16.565], [9.703, 0.624, 14.961], [9.0, 4.26, 19.983], [5.88, 2.323, 17.664], [7.242, 0.573, 23.507], [1.944, 9.318, 21.541], [0.702, 2.32, 23.129], [7.241, 7.576, 23.518], [9.974, 7.64, 19.794], [7.241, 4.069, 23.513], [4.798, 4.074, 23.555], [3.627, 5.923, 14.888], [4.798, 7.568, 23.558], [4.477, 2.322, 21.742], [6.167, 6.628, 18.27], [5.84, 9.56, 18.598], [9.813, 5.226, 17.755], [0.752, 3.549, 19.151], [3.92, 7.524, 19.732], [5.946, 2.321, 23.136], [9.72, 9.319, 21.75], [1.036, 4.394, 17.084], [8.241, 9.666, 16.674], [2.58, 2.301, 19.254], [4.799, 0.572, 23.558], [7.192, 5.829, 21.558], [5.945, 9.32, 23.139], [3.348, 9.34, 17.113], [1.813, 8.715, 18.821], [6.529, 8.351, 17.276], [0.696, 5.821, 23.132], [9.495, 2.304, 19.261], [0.389, 9.539, 19.871], [6.799, 1.445, 16.061], [3.358, 7.57, 22.026], [5.941, 5.821, 23.139], [5.429, 4.207, 17.751], [3.188, 3.944, 14.454], [8.605, 7.572, 22.04], [9.231, 0.432, 19.964], [7.191, 9.322, 21.554], [4.33, 5.724, 18.78], [4.475, 5.822, 21.739], [10.054, 4.074, 23.56], [7.587, 2.676, 18.541], [1.995, 7.574, 23.505], [3.085, 0.453, 20.065], [9.721, 5.824, 21.746], [0.036, 5.655, 19.67], [3.927, 9.473, 19.072], [4.299, 1.456, 18.312], [3.361, 4.072, 22.024], [4.843, 0.189, 14.124], [2.302, 2.804, 17.294], [1.948, 2.323, 21.541], [8.194, 7.151, 16.642], [1.995, 4.067, 23.498], [2.066, 7.61, 17.082], [3.363, 0.571, 22.024], [8.609, 4.072, 22.038], [10.054, 0.572, 23.558], [9.724, 2.324, 21.746], [0.7, 9.318, 23.131], [0.931, 0.895, 18.776], [8.612, 0.572, 22.036], [1.994, 0.568, 23.495], [1.715, 5.992, 18.417], [9.392, 10.253, 13.206], [1.945, 5.827, 21.545], [10.052, 7.569, 23.562], [7.197, 2.326, 21.552], [9.72, 1.553, 11.246], [1.527, 5.834, 15.696], [2.661, 0.397, 15.096], [7.602, 5.045, 17.53], [0.626, 10.046, 12.4], [9.527, 1.698, 17.268], [3.766, 6.313, 16.946], [6.337, 4.632, 12.778], [3.503, 4.09, 19.812], [5.49, 8.82, 15.736], [1.109, 1.157, 16.486], [7.324, 4.395, 15.441], [9.289, 8.326, 16.037], [5.998, 0.159, 12.858], [5.455, 1.589, 11.895], [3.357, 1.839, 13.511], [7.612, 0.565, 13.234], [3.88, 9.518, 15.349], [1.434, 6.152, 10.713], [2.976, 7.994, 15.0], [8.418, 0.915, 16.19], [1.054, 4.448, 13.848]]}, "run_times": ["melt and quench of 2 cells with the learned potential PET-MAD, 64 runs (166 atoms): 2,985 to 5,822 s each on 4 vCPUs (AMD EPYC, Intel Xeon).", "r²SCAN relaxation, 128 runs (166 atoms): 103 to 894 s each on 16 vCPUs (AMD EPYC, Intel Xeon).", "HSE06 single point, 4 runs (166 atoms): 470 to 863 s each on 16 vCPUs (AMD EPYC, Intel Xeon)."]}